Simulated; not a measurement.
{"formula": "Ba2CuWO6", "space_group": "I4/mmm", "property": "effective masses", "method": {"name": "r²SCAN without spin–orbit coupling or phonons, as the bare bands' conductivity masses, averaged over each edge's carriers at 300 K", "program": "The DFT code and BoltzTraP2 26.3.1", "known_error": "We have no test on magnets or on bands as narrow as its electrons', whose masses depend strongly on the functional, and whose real carriers often hop as small polarons."}, "notes": ["A carrier's mass is the harmonic mean over directions.", "The distance to the next band is the least at one k-point, among the states within 0.1 eV of the edge.", "The masses are averaged over magnetic domains.", "The moments are held in their order, which a real crystal may have lost at 300 K. Another order, even of nearly the same energy, can halve or double a heavy mass.", "Values are capped at 50 mₑ. A heavier mass is only rough, and the interpolation's noise can make it far too light.", "The remaining notes are on the crystal's structure and ground state.", "A measured crystal that otherwise matches it is reported with a distortion to a lower symmetry, which the calculated one lacks.", "r²SCAN can choose the wrong magnetic order, or give one to a crystal that really has none."], "caution": "Some of these results are doubtful; see the notes after them.", "structure": {"cell": {"a": 5.543, "c": 8.779}, "sites": [["Ba", "4d", 0, 0.5, 0.25], ["Cu", "2a", 0, 0, 0], ["W", "2b", 0, 0, 0.5], ["O", "4e", 0, 0, 0.2821], ["O", "8h", 0.2536, 0.2536, 0]], "relaxed_in": "r²SCAN", "starting_structure": "a calculated one from the Materials Project"}, "values": {"electron_mass_mₑ": 3.4, "electron_masses_by_direction_mₑ": {"in the ab plane": 2.3, "along c": "over 50"}, "electron_density_of_states_mass_mₑ": 8.7, "effective_density_of_conduction_states_at_300_K_per_cm3": 6.4e+20, "distance_to_the_next_conduction_band_of_its_spin_eV": 1.56, "hole_mass_mₑ": 1.9, "hole_masses_by_direction_mₑ": {"in the ab plane": 4.7, "along c": 0.85}, "hole_density_of_states_mass_mₑ": 7.6, "effective_density_of_valence_states_at_300_K_per_cm3": 5.2e+20, "distance_to_the_next_valence_band_of_its_spin_eV": 0.25}, "ground_state": {"method": "r²SCAN", "program": "dft", "energy_above_hull_meV_per_atom": 12, "magnetic_order": "antiferromagnetic"}, "notes_on_the_results": {"notes": ["Electrons: 2.30 mₑ in the ab plane and 170 along c, with a harmonic mean of 3.43. Their density-of-states mass, with all bands and valleys, is 8.68 mₑ. At the edge's own wavevector, the next band of its spin lies 1.93 eV higher. Among the states within 0.1 eV of the edge, that vertical distance falls to about 1.56 eV.", "The gap of these bands, 1.38 eV, is well under HSE06's, 3.70, but HSE06 can overstate the gaps of such compounds, so either may be the nearer.", "The magnetic cell is twice as large as the crystal's primitive cell. That folds the bands, so the next band can be the same one, brought from another wavevector.", "The remaining notes are on the crystal's structure and ground state.", "Without a U, the gap in r²SCAN of a compound with moments on an open d shell can be several times too narrow."]}, "run_times": {"this_property": ["r²SCAN single point with band energies, 6 runs (20 atoms, 192 k-points, spin-polarised): from 19 s (bands at 1 k-point) to 2.1 min (bands at 320 k-points) on 16 vCPUs, summing to 7.4 min.", "BoltzTraP2, band interpolation and Boltzmann transport (20 atoms, 6 bands, 591 irreducible k-points): 8 s on 4 vCPUs (AMD EPYC).", "Together these used 2.0 vCPU-hours."]}}